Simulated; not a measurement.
{"formula": "Cs2CrI4", "space_group": "I4/mmm", "property": "relaxed structure and formation energy", "method": {"name": "r²SCAN+U+rVV10 (U = 1 eV on Cr)", "program": "our DFT code", "known_error": "On oxides and halides with a U in our tests, it missed measured formation enthalpies by 0.03 eV per atom and volumes by 2% on average. Its competing phases and elements may have used any of our builds. Put on one zero, their energies agreed within 0.13 meV per atom in nine of ten, but about one magnetic run in fifty ended in another state."}, "notes": ["A learned potential took the relaxation's first steps, and DFT finished it. No distortion of lower symmetry was looked for, except any that an order of spins or orbitals brings, so the crystal may be unstable against one.", "The values with spin–orbit coupling rest on a further run, with no atom moved and the spins started along c. All the others leave it out. In our tests on six compounds, our DFT code and VASP differed by 0.01 eV per atom on average in the coupling's effect on the formation energy.", "The hull is built from a list of measured and predicted phases of these elements, in the same method. Most of those were relaxed by a learned potential and then loosely by DFT, which in a few left the potential's cell as it was.", "The energies of the metals with a U, and of O₂, F₂ and Cl₂, each have a shift that is fitted to measured formation enthalpies.", "The states at the Fermi level are averaged over about 0.1 eV.", "A label such as I1 counts that element's sites, in the structure's order.", "The formation energy is relative to bcc Cs, Cr's fitted energy and solid I₂.", "Our list of phases has no other structure of this formula, so none was compared.", "r²SCAN+U+rVV10 can choose the wrong magnetic order, or give one to a crystal that really has none."], "caution": "Some of these results are doubtful; see the notes after them.", "structure": {"cell": {"a": 5.771, "c": 18.418}, "sites": [["Cs", "4e", 0, 0, 0.3601], ["Cr", "2a", 0, 0, 0], ["I", "4c", 0, 0.5, 0], ["I", "4e", 0, 0, 0.1537]], "relaxed_in": "r²SCAN+U+rVV10 (U = 1 eV on Cr)", "before_relaxation": {"source": "a calculated one from the Alexandria database", "space_group": "I4/mmm", "cell": {"a": 5.854, "c": 18.822}, "sites": [["Cs", "4e", 0, 0, 0.3604], ["Cr", "2a", 0, 0, 0], ["I", "4c", 0, 0.5, 0], ["I", "4e", 0, 0, 0.1501]]}}, "values": {"formation_energy_eV_per_atom": -1.27, "energy_above_hull_meV_per_atom": 16, "band_gap_eV": 0.0, "states_at_fermi_level_per_eV_per_atom": 0.11, "unenhanced_sommerfeld_coefficient_mJ_per_K2_per_mol_of_atoms": 0.26, "density_g_per_cm3": 4.47, "volume_Å3_per_atom": 43.82, "magnetic_order": "ferromagnetic", "kind_of_order_is_decided_in_this_method": false, "net_moment_μB_per_formula_unit": 4.0, "formation_energy_with_spin_orbit_eV_per_atom": -1.256, "band_gap_with_spin_orbit_eV": 0.0, "states_at_fermi_level_with_spin_orbit_per_eV_per_atom": 0.11, "dimensions_of_bonding": 3, "is_polar": false, "nearest_neighbours_Å": {"Cr–I": 2.83, "Cs–I": 3.8}, "neighbours": {"Cs": "9 I (1 at 3.80, 4 at 3.87 and 4 at 4.09 Å)", "Cr": "6 I (2 at 2.83 and 4 at 2.89 Å) [CrI₆ octahedron]", "I1": "2 Cr at 2.89 Å (180° apart) and 4 Cs at 3.87 Å", "I2": "1 Cr at 2.83 Å and 5 Cs (1 at 3.80 and 4 at 4.09 Å)"}, "lowest_mixture_of_other_formulas": [{"formula": "CsCrI3", "space_group": "Pbcn", "share_of_atoms": 0.714, "formation_energy_eV_per_atom": -1.079, "structure_is_from": "the Materials Project"}, {"formula": "CsI", "space_group": "Pm-3m", "share_of_atoms": 0.286, "formation_energy_eV_per_atom": -1.802, "structure_is_from": "the Materials Project"}], "energy_above_that_mixture_meV_per_atom": 16}, "notes_on_the_results": {"notes": ["Through its 6 I, Cr shares corners with 4 Cr (Cr–I–Cr 180°). That count leaves out Cs.", "The relaxed crystal is itself among the listed phases, one built by analogy with a form of Cs₂CrCl₄.", "The magnetic order is undecided, since the lowest states are too close to rank with confidence.", "The Cr ions lie on a symmetry axis and, by a rough count from the net moment, may have their d level partly filled, and no run started from a Jahn–Teller distortion that alternates from ion to ion. So r²SCAN+U+rVV10 could have missed a gap that needs such a distortion, or an order of the orbitals or charges.", "Occupations of the d shells' natural orbitals, out of 1 for each spin, with U = 1 eV on Cr: Cr, majority 0.99 × 3, 0.84, 0.58 and minority 0.13, 0.10, 0.04 × 2, 0.03.", "The electrons with a U may settle in several states, and this is the lowest that a search found in this cell.", "Its electrons could fill whole bands, but these overlap the next by at least 1.25 eV.", "The crystal comes out as a metal with its U, which suits insulators: a U favours moments, and an order of charges or orbitals that would open a gap can be missed."]}, "run_times": {"relaxation_and_ground_state": ["The learned potential PET-OMat, first guess at the structure, which DFT may not use (7 atoms): 8 s on 4 vCPUs (AMD EPYC).", "Our DFT code, r²SCAN+U+rVV10 single point, 9 runs (spin-polarised): from 6 s (7 atoms, 25 k-points, light settings) to 15 s (7 atoms, 100 k-points, light settings) on 4 vCPUs, summing to 95 s.", "Our DFT code, r²SCAN+U+rVV10 single point, 5 runs (spin-polarised, light settings): from 6 s (14 atoms, 36 k-points) to 34 s (28 atoms, 64 k-points) on 16 vCPUs (AMD EPYC), summing to 1.7 min.", "Our DFT code, r²SCAN+U+rVV10 search for the lowest filling of the orbitals, 2 runs (7 atoms, 9 k-points, spin-polarised, light settings): 27 to 74 s each on 4 vCPUs (Intel Xeon).", "Our DFT code, r²SCAN+U+rVV10 relaxation, 3 runs (spin-polarised): from 14 s (14 atoms, 144 k-points, 2 steps) to 37 s (7 atoms, 288 k-points, 4 steps) on 16 vCPUs, summing to 66 s.", "Our DFT code, r²SCAN+U+rVV10 single point with band energies, 2 runs (7 atoms, 288 k-points, spin-polarised): 19 s (bands at 22 k-points) and 21 s (bands at 87 k-points) on 16 vCPUs (Intel Xeon).", "Our DFT code, r²SCAN+U+rVV10 single point with density of states (7 atoms, 75 k-points, 600-point k-mesh for the density of states, spin-polarised): 18 s on 16 vCPUs (Intel Xeon).", "Our DFT code, r²SCAN+U+rVV10+SOC single point with density of states (7 atoms, 75 k-points, 600-point k-mesh for the density of states): 36 s on 16 vCPUs (Intel Xeon).", "Together these used 83 vCPU-minutes."]}}